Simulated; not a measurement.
{"formula": "ScAgAuAl", "space_group": "F-43m", "property": "relaxed structure and formation energy", "method": {"name": "r²SCAN", "program": "our DFT code", "known_error": "On alloys and other crystals with few anions or none in our tests, it missed measured formation enthalpies by 0.05 eV per atom and volumes by 1.5% on average. Its competing phases and elements may have used any of our builds. Put on one zero, their energies agreed within 0.13 meV per atom in nine of ten, but about one magnetic run in fifty ended in another state."}, "notes": ["A learned potential took the relaxation's first steps, and DFT finished it. No distortion of lower symmetry was looked for, except any that an order of spins or orbitals brings, so the crystal may be unstable against one.", "The values with spin–orbit coupling rest on a further run, with no atom moved. All the others leave it out. In our tests on six compounds, our DFT code and VASP differed by 0.01 eV per atom on average in the coupling's effect on the formation energy.", "The hull is built from a list of measured and predicted phases of these elements, in the same method. Most of those were relaxed by a learned potential and then loosely by DFT, which in a few left the potential's cell as it was.", "In our tests the cohesive energies of 22 transition metals missed by 0.4 eV per atom on average, and a compound carries its elements' errors in proportion.", "The states at the Fermi level are averaged over about 0.1 eV.", "The formation energy is relative to hcp Sc (ferromagnetic in r²SCAN, unlike the real metal; the moments lower that metal by about 40 meV per Sc atom), fcc Ag, fcc Au and fcc Al.", "Our list of phases has no other structure of this formula, so none was compared."], "structure": {"cell": {"a": 6.544}, "sites": [["Sc", "4a", 0, 0, 0], ["Ag", "4c", 0.25, 0.25, 0.25], ["Au", "4d", 0.75, 0.75, 0.75], ["Al", "4b", 0.5, 0.5, 0.5]], "relaxed_in": "r²SCAN", "before_relaxation": {"source": "a calculated one from the Alexandria database", "space_group": "F-43m", "cell": {"a": 6.591}, "sites": [["Sc", "4a", 0, 0, 0], ["Ag", "4c", 0.25, 0.25, 0.25], ["Au", "4d", 0.75, 0.75, 0.75], ["Al", "4b", 0.5, 0.5, 0.5]]}}, "values": {"formation_energy_eV_per_atom": -0.556, "energy_above_hull_meV_per_atom": 62, "cohesive_energy_eV_per_atom": 4.03, "band_gap_eV": 0.0, "states_at_fermi_level_per_eV_per_atom": 0.37, "unenhanced_sommerfeld_coefficient_mJ_per_K2_per_mol_of_atoms": 0.88, "density_g_per_cm3": 8.93, "volume_Å3_per_atom": 17.51, "magnetic_order": "none", "formation_energy_with_spin_orbit_eV_per_atom": -0.573, "band_gap_with_spin_orbit_eV": 0.0, "states_at_fermi_level_with_spin_orbit_per_eV_per_atom": 0.39, "dimensions_of_bonding": 3, "is_polar": false, "nearest_neighbours_Å": {"Ag–Al": 2.83, "Sc–Ag": 2.83, "Sc–Au": 2.83}, "neighbours": {"Sc": "4 Ag at 2.83 Å, 4 Au at 2.83 Å and 6 Al at 3.27 Å", "Ag": "4 Al at 2.83 Å, 4 Sc at 2.83 Å and 6 Au at 3.27 Å", "Au": "4 Sc at 2.83 Å, 4 Al at 2.83 Å and 6 Ag at 3.27 Å", "Al": "4 Ag at 2.83 Å, 4 Au at 2.83 Å and 6 Sc at 3.27 Å"}, "lowest_mixture_of_other_formulas": [{"formula": "ScAuAl", "space_group": "P-62c", "share_of_atoms": 0.75, "formation_energy_eV_per_atom": -0.824, "structure_is_from": "the Materials Project"}, {"formula": "Ag", "share_of_atoms": 0.25}], "energy_above_that_mixture_meV_per_atom": 62}, "notes_on_the_results": {"notes": ["No lower state came from starting with parallel or opposed spins."]}, "run_times": {"relaxation_and_ground_state": ["The learned potential PET-MAD, first guess at the structure, which DFT may not use (4 atoms): 17 s on 4 vCPUs (AMD EPYC).", "Our DFT code, r²SCAN single point, 8 runs: from 4 s (4 atoms, 5×5×5 k-mesh, spin-polarised) to 19 s (8 atoms, 256 k-points, spin-polarised, light settings) on 4 vCPUs (AMD EPYC), summing to 67 s.", "Our DFT code, r²SCAN relaxation, 2 runs (4 atoms, 4 steps): 7 s (8×8×8 k-mesh) and 18 s (15×15×15 k-mesh) on 4 vCPUs (AMD EPYC).", "Our DFT code, r²SCAN single point with band energies (4 atoms, 9×9×9 k-mesh, bands at 108 k-points): 9 s on 4 vCPUs (AMD EPYC).", "Our DFT code, r²SCAN single point with density of states (4 atoms, 2,000 k-points): 10 s on 4 vCPUs (AMD EPYC).", "Our DFT code, r²SCAN+SOC single point with density of states (4 atoms, 2,000 k-points): 9 s on 16 vCPUs (AMD EPYC).", "Together these used 11 vCPU-minutes."]}}